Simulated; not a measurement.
{"step": "Ru(CH3C(CH2)C(CH2)CH2)(CO)3* → Ru(CO)3* + CH3C(CH2)C(CH2)CH2*", "face": "CsCl-type RuSi(110)", "about": "Part of a network of reactions for the thermal atomic layer deposition of RuSi on itself. The slab was cut from the crystal at rev-vdW-DF2's lattice (a = 2.931 Å), and is 6.3 Å thick, with its lowest 50% of atoms held and Ru and Si outermost. In rev-vdW-DF2 it had the lowest surface energy of 8 endings of 5 low-index faces that aren't polar, each in its smallest cell, at chemical potentials midway between those of the film's equilibria with its two neighbouring solids. In rev-vdW-DF2's tests of this slab with Cl, CO and an adatom, a finer k-mesh than the energies' moved an energy of adsorption by up to 0.03 eV (1.5%), a wider cell (where the site was the same) by 0.02 eV (1.1%), and more held layers by 0.04 eV (2.2%), where the percentages are of those energies' mean size. The film is taken to be this form of the crystal, though it may grow in another, or be amorphous.", "method": "Plane-wave PAW DFT in our DFT code. rev-vdW-DF2 made the structures and vibrations, from starts that learned potentials proposed, and r²SCAN+rVV10, optB88-vdW and RPBE are single points on those structures. optB88-vdW is close kin to rev-vdW-DF2, so their agreement shows little, and RPBE has no dispersion, so it binds large fragments too weakly. A star marks what is adsorbed. Each fragment is alone in its cell on a clean face, where a film that grows is crowded and rough. Energies are electronic, with no zero-point energy unless they say so. The slab is Ru56Si56, with its lowest 56 atoms held, in a cell of 1.70 nm² by 25 Å, with a dipole correction. Its k-mesh is 2×2 shifted for structures and 3×3 for energies, which are extrapolated from a Gaussian smearing of 0.2 eV. Each energy had a search for lower electronic states. rev-vdW-DF2's also tested for a magnet, and the other methods have spin only where it found one. Wavenumbers are with the slab held still, so by the reduced mass the stretch of a bond to one of its atoms is too low, by up to about half where that atom is much the lighter. Reactants and products are each at their lowest found, and apart, from runs that aren't among those timed here. Atoms count as bonded within 1.22 times the sum of their covalent radii plus 0.1 Å, and hollows of different stacking aren't told apart.", "search": "The learned potential PET-MAD began 32 scans, and refined the lowest, which it also tried at 24 other places. Another learned potential climbed from 32 copies of the lowest tops. DFT tried 2 of the lowest paths, and a lower one may exist. Moves between sites and conformers are taken to be faster than the step. One calculator jumped between all these structures, which is the likely cause of any warning on its trajectory's energy.", "known_errors": ["Against 15 barriers of small molecules on Ru, Rh, Ir and NiAl, derived from measurements (three are those of functionals that match molecular beams, one of them RPBE), the mean absolute error was 0.41 eV (46% of the mean size) in rev-vdW-DF2, 0.50 (55%) in r²SCAN+rVV10, 0.35 (39%) in optB88-vdW and 0.16 (18%) in RPBE. On average rev-vdW-DF2 put the 7 from the gas 0.56 eV (77%) too low, the 5 splittings on the surface 0.29 eV (31%) too low and the 3 recombinations 0.28 eV (22%) too high. In rev-vdW-DF2, 29 differences between them of over 0.2 eV (0.87 on average) were 58% off, and 86% had the right sign. So rev-vdW-DF2 missed our pass mark (0.2 eV and 25%, with differences under 50% off and 85% right in sign). RPBE met it. Trends between faces are barely tested. No measured case had a halogen, a precursor or a large ligand, or was on Mo or a silicide.", "In all 26 whole reactions that were checked against tabulated enthalpies (of metal halides, carbonyls and RuO₄), all four methods put the way from the gaseous precursor to the film too far uphill, by a mean 1.6 to 1.9 eV a molecule (47% to 57% of the mean size). Their spread doesn't show this error, and how it's shared among the steps is unknown.", "A random 162 steps were searched again on PET-MAD alone, about three times as hard and from another seed. In rev-vdW-DF2 its top was over 0.1 eV lower (about 14% of a typical barrier) in 24, and that much higher in 11. Only 10 of the lower ones were converged saddles that lead to the products, and those were at most 0.5 eV lower.", "As a test of the program alone, VASP made r²SCAN+rVV10 single points on the same structures for 1099 steps of smaller fragments without spin. Its barriers differed from our DFT code's by a mean 0.004 eV (0.6% of their mean size), and by at most 0.03."], "outcome": "The top is a saddle that was converged on DFT's forces, with a negative curvature along its mode. DFT relaxations from its two sides gave the structures before and after it. Those could stop at 0.05 eV/Å, so either may be a shelf and no true minimum.", "top_above_the_reactants_eV": {"rev-vdW-DF2": 0.81, "r²SCAN+rVV10": 0.96, "optB88-vdW": 0.66, "RPBE": 0.49, "range": "0.47 eV, 64% of their mean size (0.30 eV without RPBE)"}, "reaction_energy_eV": {"rev-vdW-DF2": -0.06, "r²SCAN+rVV10": -0.03, "optB88-vdW": -0.1, "RPBE": -0.38, "range": "0.35 eV, 246% of their mean size (0.07 eV without RPBE)", "signs": "too near zero to tell"}, "rates": {"about": "By transition-state theory, at kT/h over the highest in free energy of the top and the two sides, with no tunnelling, diffusion or count of equivalent paths. Where two fragments meet, a constant is per site, and is to be multiplied by both coverages. The adsorbate's atoms vibrate harmonically on a rigid slab, with imaginary modes and those under 50 cm⁻¹ raised to that, which understates the entropy of what is loosely bound.", "°C": [200, 300, 400], "forward": {"rev-vdW-DF2_zero_point_change_to_the_top_eV": -0.03, "rev-vdW-DF2_prefactor_over_the_top_at_300_°C_per_s": "4.4e+13", "log10_rate_constant_per_s": {"rev-vdW-DF2": [5.3, 6.8, 7.8], "r²SCAN+rVV10": [3.6, 5.4, 6.7], "optB88-vdW": [6.9, 8.1, 9.0], "RPBE": [8.7, 9.6, 10.2], "range": [5.1, 4.2, 3.5], "range_without_RPBE": [3.3, 2.7, 2.3]}}, "backward": {"rev-vdW-DF2_zero_point_change_to_the_top_eV": -0.02, "rev-vdW-DF2_prefactor_over_the_top_at_300_°C_per_s": "8.6e+12", "log10_rate_constant_per_s": {"rev-vdW-DF2": [3.9, 5.5, 6.6], "r²SCAN+rVV10": [2.5, 4.4, 5.7], "optB88-vdW": [5.0, 6.4, 7.4], "RPBE": [3.9, 5.5, 6.6], "range": [2.5, 2.0, 1.7], "range_without_RPBE": [2.5, 2.0, 1.7]}}}, "in_rev-vdW-DF2": {"apart": {"Ru(CH3C(CH2)C(CH2)CH2)(CO)3*": "Ru to 2 Ru and 2 Si; C to 1 Ru (×5)", "Ru(CO)3*": "Ru to 2 Ru and 2 Si; C to 1 Ru (×2)", "CH3C(CH2)C(CH2)CH2*": "C to 1 Ru (×4); C to 1 Si"}, "along_the_path": {"before": {"eV_against_the_top_on_the_structures_mesh": -0.29, "parting_Ru1–C6_Å": 2.15, "bonded": "Ru to 2 Ru and 1 Si; C to 1 Ru (×6)"}, "top": {"eV_against_the_top_on_the_structures_mesh": 0.0, "parting_Ru1–C6_Å": 2.42, "bonded": "Ru to 2 Ru and 1 Si; C to 1 Ru (×4)"}, "after": {"eV_against_the_top_on_the_structures_mesh": -0.18, "parting_Ru1–C6_Å": 3.2, "bonded": "Ru to 2 Ru and 1 Si; C to 1 Ru (×4)"}}, "at_the_top": {"bonds_to_the_slab_Å": {"Ru1–Si(s)": [2.65], "Ru1–Ru(s)": [2.72, 2.73], "C2–Ru(s)": [2.29], "C9–Ru(s)": [2.36], "C10–Ru(s)": [2.3], "C19–Ru(s)": [2.13]}, "own_bonds_Å": {"C2–C5": 1.43, "Ru1–C6": 2.42, "C5–C6": 1.42, "C5–C9": 1.5, "C9–C10": 1.4, "C9–C13": 1.52, "Ru1–C17": 1.88, "C17–O18": 1.16, "Ru1–C19": 2.05, "C19–O20": 1.18, "Ru1–C21": 1.92, "C21–O22": 1.16}, "bader_charge_e": -0.56, "bader_charges_e": {"Ru1": 0.51, "C2": -0.16, "C5": -0.02, "C6": -0.13, "C9": -0.07, "C10": -0.13, "C13": 0.03, "C17": 0.94, "O18": -1.11, "C19": 0.73, "O20": -1.12, "C21": 0.84, "O22": -1.13}, "work_function_eV": {"clean": 5.13, "with_it": 4.91}, "d_band_centre_of_the_bonded_atoms_when_clean_eV": -1.32, "largest_move_of_a_slab_atom_Å": 0.49, "wavenumbers_cm-1": "45i 49 53 73 79 84 88 97 100 127 154 186 186 225 244 262 276 315 351 371 396 406 418 423 438 456 489 501 502 508 530 605 643 703 755 784 835 910 940 958 976 999 1012 1040 1168 1264 1298 1337 1359 1410 1425 1432 1438 1469 1778 1912 1987 2917 2985 2997 3018 3020 3023 3070 3104 3107", "structure_Å": "Ru1 0.00 0.00 2.17; C2 3.48 -2.18 2.21; H3 4.21 -3.00 2.34; H4 3.88 -1.23 2.57; C5 2.15 -2.50 2.63; C6 1.36 -1.58 3.39; H7 1.94 -0.82 3.91; H8 0.57 -2.04 3.98; C9 1.66 -3.89 2.39; C10 0.29 -4.14 2.20; H11 -0.12 -5.12 2.44; H12 -0.41 -3.31 2.30; C13 2.51 -4.98 3.04; H14 3.56 -4.96 2.73; H15 2.49 -4.82 4.14; H16 2.10 -5.97 2.83; C17 -0.37 1.06 3.69; O18 -0.65 1.74 4.58; C19 1.75 1.06 2.02; O20 2.62 1.55 2.65; C21 -1.55 -1.08 2.52; O22 -2.42 -1.67 3.02; Si(s) -1.15 1.69 0.49; Ru(s) 1.32 0.87 -0.06; Ru(s) -1.11 -0.83 -0.16; Ru(s) 3.65 -2.48 -0.05; Ru(s) 1.24 -4.22 0.10"}}, "notes": ["Whatever has over nine atoms other than H is in a wider cell than the rest. Each energy is taken against its own cell's clean slab."], "run_times": ["a search for a fragment's poses with the learned potential PET-MAD (134 atoms): 1,316 s on 16 vCPUs (AMD EPYC).", "a search for a step's saddles with the learned potential PET-MAD (134 atoms): 2,659 s on 16 vCPUs (AMD EPYC).", "rev-vdW-DF2 search for a saddle and its ends in our DFT code, with the learned potential PET-MAD choosing the steps, 2 runs (134 atoms): 470 to 6,742 s each on 16 vCPUs (AMD EPYC, Intel Xeon).", "rev-vdW-DF2 relaxation of a slab in our DFT code (112 atoms): 51 s on 16 vCPUs (AMD EPYC).", "rev-vdW-DF2 single point on a slab in our DFT code, with a search for lower electronic states, 3 runs (112 to 134 atoms): 32 to 701 s each on 16 vCPUs (AMD EPYC, Intel Xeon).", "r²SCAN+rVV10 single point on a slab in our DFT code, with a search for lower electronic states, 2 runs (112 to 134 atoms): 232 to 404 s each on 16 vCPUs (AMD EPYC, Intel Xeon).", "optB88-vdW single point on a slab in our DFT code, with a search for lower electronic states, 2 runs (112 to 134 atoms): 64 to 82 s each on 16 vCPUs (AMD EPYC).", "RPBE single point on a slab in our DFT code, with a search for lower electronic states, 2 runs (112 to 134 atoms): 51 to 107 s each on 16 vCPUs (AMD EPYC, Intel Xeon).", "searches for saddles and their ends with a learned potential, and not DFT (134 atoms): 26 s on one shared H100.", "rev-vdW-DF2 force constants of an adsorbate by finite differences in our DFT code, 4 runs (134 atoms): 1,104 to 1,285 s each on 16 vCPUs (AMD EPYC, Intel Xeon)."]}